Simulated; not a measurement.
{"formula": "WNi12Ga3", "space_group": "P4/mmm", "property": "plasma frequency and Fermi velocity", "method": {"name": "r²SCAN", "program": "The DFT code and BoltzTraP2 26.3.1", "known_error": "In our tests on 28 metals, its plasma frequencies missed the measured ones by 13% in the median and were mostly too high, most of all in the magnets Fe and FeSn, at 1.7 and 2.6 times the measured."}, "notes": ["BoltzTraP2 interpolated the bands from 300 irreducible k-points. The sums over the Fermi surface are at 300 K, without spin–orbit coupling. The plasma frequency is Drude's, unscreened. All electrons are taken to have one mean free path λ, which isn't calculated. Correlations that make electrons heavier are left out.", "These are the figures of the magnetic order that is given, and can change much with that order."], "caution": "The crystal's structure or ground state is in some doubt; see the notes after the results.", "values": {"plasma_frequency_eV": 2.01, "rms_fermi_velocity_1e5_m_per_s": 2.27, "resistivity_times_mean_free_path_1e-16_ohm_m2": 34.7, "lowest_plasma_frequency_eV": 1.5, "highest_plasma_frequency_eV": 2.23, "resistivity_times_mean_free_path_along_best_axis_1e-16_ohm_m2": 28.1, "resistivity_times_mean_free_path_along_worst_axis_1e-16_ohm_m2": 65.2, "spin_polarisation_of_current_percent": 18}, "structure": {"cell": {"a": 3.561, "c": 14.13}, "sites": [["W", "1a", 0, 0, 0], ["Ni", "1c", 0.5, 0.5, 0], ["Ni", "1d", 0.5, 0.5, 0.5], ["Ni", "2h", 0.5, 0.5, 0.2503], ["Ni", "4i", 0, 0.5, 0.1247], ["Ni", "4i", 0, 0.5, 0.3765], ["Ga", "1b", 0, 0, 0.5], ["Ga", "2g", 0, 0, 0.2555]], "relaxed_in": "r²SCAN", "starting_structure": "a calculated one from the Alexandria database"}, "ground_state": {"method": "r²SCAN", "program": "dft", "energy_above_hull_meV_per_atom": 0, "magnetic_order": "ferromagnetic", "kind_of_order_is_decided_in_this_method": false}, "notes_on_the_results": {"notes": ["The plasma frequency is 2.23 eV in the ab plane and 1.50 along c, with a root mean square of 2.01.", "The resistivity times λ is 28.1 × 10⁻¹⁶ Ω m² in the ab plane and 65.2 along c, with a harmonic mean of 34.7.", "The mean plasma frequency is 1.54 eV for the majority spin and 1.29 eV for the minority spin, which add in squares. In these sums the two spins have 0.07 and 0.26 states per eV and atom, with root-mean-square velocities of 3.73 and 1.65 × 10⁵ m/s. With one relaxation time, the current's spin polarisation is 18%, in favour of the majority spin.", "The remaining notes are on the crystal's structure and ground state.", "The magnetic order is undecided, since the lowest states are too close to rank with confidence. DFT often gives a metal weak moments that the real one lacks, so this one's may not be real."]}, "run_times": {"this_property": ["r²SCAN single point with band energies, 5 runs (16 atoms, 1,352 k-points, spin-polarised): from 44 s (bands at 128 k-points) to 2.3 min (bands at 300 k-points) on 16 vCPUs, summing to 6.5 min.", "BoltzTraP2, band interpolation and Boltzmann transport, 3 runs (16 atoms): from 5 s (27 bands, 56 irreducible k-points) to 8 s (27 bands, 300 irreducible k-points) on 4 vCPUs (AMD EPYC), summing to 18 s.", "Together these used 1.7 vCPU-hours."]}}